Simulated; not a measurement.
{"formula": "Li2UCl5", "space_group": "Pmmn", "property": "effective masses", "method": {"name": "r²SCAN+U without spin–orbit coupling or phonons, as the bare bands' conductivity masses, averaged over each edge's carriers at 300 K", "program": "The DFT code and BoltzTraP2 26.3.1"}, "notes": ["A carrier's mass is the harmonic mean over directions.", "The distance to the next band is the least at one k-point, among the states within 0.1 eV of the edge.", "The moments are held in their order, which a real crystal may have lost at 300 K. Another order, even of nearly the same energy, can halve or double a heavy mass.", "Values are capped at 50 mₑ. A heavier mass is only rough, and the interpolation's noise can make it far too light.", "These masses can depend strongly on the U, and with the same U two codes differed by a quarter in one of our tests. Real carriers in such a crystal may hop as small polarons, which are left out.", "In reality an actinide's 5f bands are much changed by spin–orbit coupling and by correlation, which are left out, so the figures for any edge that is made of them are only a rough guide.", "The remaining notes are on the crystal's structure and ground state.", "The ground state's moments on uranium are the spins alone, without the orbital moments that spin–orbit coupling brings. The real moments on uranium, and their order, may be quite different, or they may vanish.", "In our tests on UO₂, CeO₂ and CeF₃, the gap in r²SCAN+U was about 1 to 3 eV too narrow (against the measured gaps in Chen and Kaltsoyannis, J. Phys. Chem. C 126, 11426, 2022; Lukens et al., Chemical Science, 2023; and Itoh et al., Journal of Luminescence, 2009).", "With spin–orbit coupling a gap in r²SCAN+U is usually too narrow, so it needn't be nearer the real one than the gap without.", "r²SCAN+U can choose the wrong magnetic order, or give one to a crystal that really has none."], "caution": "Some of these results are doubtful; see the notes after them.", "values": {"electron_mass_mₑ": 3.4, "electron_masses_by_direction_mₑ": {"along a": 1.3, "along b": 17, "along c": 19}, "electron_density_of_states_mass_mₑ": 4.6, "effective_density_of_conduction_states_at_300_K_per_cm3": 2.5e+20, "distance_to_the_next_conduction_band_of_its_spin_eV": 0.0, "hole_mass_mₑ": "over 50", "hole_masses_by_direction_mₑ": {"along a": "over 50", "along b": "over 50", "along c": "over 50"}, "hole_density_of_states_mass_mₑ": 26, "effective_density_of_valence_states_at_300_K_per_cm3": 3.3e+21, "distance_to_the_next_valence_band_of_its_spin_eV": 0.0}, "structure": {"origin_choice": 2, "cell": {"a": 4.105, "b": 15.063, "c": 6.293}, "sites": [["Li", "4e", 0.25, 0.5849, 0.078], ["U", "2a", 0.25, 0.25, 0.3576], ["Cl", "2b", 0.25, 0.75, 0.9543], ["Cl", "4e", 0.25, 0.0785, 0.1244], ["Cl", "4e", 0.25, 0.6398, 0.447]], "relaxed_in": "r²SCAN+U (U = 1 eV on uranium)", "starting_structure": "a calculated one from the Alexandria database"}, "ground_state": {"method": "r²SCAN+U", "program": "dft", "energy_above_hull_meV_per_atom": 54, "magnetic_order": "antiferromagnetic"}, "notes_on_the_results": {"notes": ["Holes: 68 mₑ along a, 2000 along b and 4300 along c, with a harmonic mean of 200. Their density-of-states mass, with all bands and valleys, is 25.8 mₑ. Two bands of one spin meet at the edge, to within 5 meV.", "The magnetic cell is twice as large as the crystal's primitive cell. That folds the bands, so the next band can be the same one, brought from another wavevector."], "on_the_method": {"known_error": "We have no test on magnets or on bands as narrow as its electrons' and holes', whose masses depend strongly on the functional and the U, and whose real carriers often hop as small polarons."}}, "run_times": {"this_property": ["r²SCAN+U single point with band energies, 5 runs (32 atoms, 75 k-points, spin-polarised): from 77 s (bands at 36 k-points) to 8.4 min (bands at 320 k-points) on 16 vCPUs (Intel Xeon), summing to 24 min.", "BoltzTraP2, band interpolation and Boltzmann transport (32 atoms, 28 bands, 201 irreducible k-points): 9 s on 4 vCPUs (Intel Xeon).", "Together these used 6.4 vCPU-hours."]}}